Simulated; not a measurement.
{"formula": "Na3ZnB5O10", "space_group": "P2_1/c", "property": "Bader charges", "method": {"name": "r²SCAN, with Bader's analysis of the density", "program": "our DFT code", "known_error": "In our tests on over 100 crystals, our DFT code's and VASP's mean charges of an element differed by 0.01 e in the median, and by about 0.3 e at most, in perchlorates, where our DFT code's match a calculation with all the electrons."}, "notes": ["Sites are numbered by element in the order of the structure's list, and are given only where an element's atoms differ by 0.05 e or more.", "A Bader charge is not an oxidation state: in a salt it's usually smaller, and in an alloy it also counts how the atoms share the space.", "Our own script averages the atoms' charges, and gives any maximum of the density on a bond between two like atoms of a non-metal or metalloid to those atoms.", "The remaining notes are on the crystal's structure and ground state.", "The gap in r²SCAN is typically 20 to 30% too narrow, by our tests."], "structure": {"cell": {"a": 6.505, "b": 18.164, "c": 7.9, "beta": 114.22}, "sites": [["Na", "4e", 0.1291, 0.0694, 0.3428], ["Na", "4e", 0.1674, 0.0803, 0.8918], ["Na", "4e", 0.2948, 0.741, 0.4201], ["Zn", "4e", 0.3566, 0.5959, 0.1978], ["B", "4e", 0.0503, 0.1952, 0.5015], ["B", "4e", 0.2956, 0.2032, 0.1698], ["B", "4e", 0.3171, 0.5768, 0.8414], ["B", "4e", 0.3274, 0.5714, 0.5357], ["B", "4e", 0.4374, 0.1658, 0.7292], ["O", "4e", 0.0863, 0.229, 0.0407], ["O", "4e", 0.126, 0.674, 0.1491], ["O", "4e", 0.1998, 0.1455, 0.6235], ["O", "4e", 0.2436, 0.5455, 0.6626], ["O", "4e", 0.2588, 0.5434, 0.9652], ["O", "4e", 0.2603, 0.5402, 0.3683], ["O", "4e", 0.3301, 0.1304, 0.1953], ["O", "4e", 0.4319, 0.6425, 0.8751], ["O", "4e", 0.4607, 0.2455, 0.7586], ["O", "4e", 0.477, 0.6298, 0.5881]], "relaxed_in": "r²SCAN", "starting_structure": "a calculated one from the Materials Project"}, "values": {"mean_charges_e": {"Na": 0.9, "Zn": 1.36, "B": 2.42, "O": -1.61}, "charges_of_unlike_sites_e": {"O1": -1.66, "O2": -1.57, "O3": -1.65, "O4": -1.66, "O5": -1.54, "O6": -1.56, "O7": -1.55, "O8": -1.65, "O9": -1.65, "O10": -1.65}, "mean_basin_volumes_Å3": {"Na": 8.9, "Zn": 10.6, "B": 1.6, "O": 16.8}}, "ground_state": {"method": "r²SCAN", "program": "our DFT code", "energy_above_hull_meV_per_atom": 0, "magnetic_order": "none"}, "run_times": {"this_property": ["Our DFT code, r²SCAN single point with Bader charges (76 atoms, 60 k-points): 72 s on 16 vCPUs (AMD EPYC)."]}}